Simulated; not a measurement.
{"formula": "LiH", "space_group": "Fm-3m", "property": "electronic permittivity and Born charges", "method": {"name": "HSE06 perturbation theory, with the ions held, on the structure from r²SCAN", "program": "dft", "known_error": "In our tests of HSE06 on 19 crystals without moments, the electronic permittivity was typically 2% from the measured one, and at worst 35% too low."}, "notes": ["The indices and the reflectance, at normal incidence, hold well below the gap and above the vibrations, and the polarisability is by Clausius and Mossotti's relation.", "The structure's stability wasn't tested in HSE06.", "The remaining notes are on the crystal's structure and ground state.", "The gap in r²SCAN is typically 20 to 30% too narrow, by our tests."], "caution": "The crystal's structure or ground state is in some doubt; see the notes after the results.", "values": {"electronic_permittivity": 3.97, "refractive_index": 1.99, "principal_refractive_indices": [1.992, 1.992, 1.992], "birefringence": 0.0, "reflectance_below_the_gap": 0.11, "electronic_polarisability_Å3_per_formula_unit": 1.91, "electronic_permittivity_tensor": [[3.97, 0, 0], [0, 3.97, 0], [0, 0, 3.97]], "born_charges_e": [{"site": "Li", "mean": 1.01}, {"site": "H", "mean": -1.01}]}, "measured": ["The measured electronic permittivity is 3.61 (quoted by Plekhanov, arXiv:0907.3817, 2009).", "The measured refractive index is 1.9, extrapolated to infinite wavelength from visible light, at 25 °C, by refraction through prisms, on crystal fragments (quoted by Smith et al., 1962).", "An index that is measured with visible or near-infrared light lies above its long-wavelength limit, and the more so the nearer the light is to the gap.", "Measured: electronic permittivity 3.6 (table mostly at 300 K).", "Measured: electronic permittivity 3.6 (NaCl type, infrared reflectivity oscillator fit)."], "structure": {"cell": {"a": 4.005}, "sites": [["Li", "4a", 0, 0, 0], ["H", "4b", 0.5, 0.5, 0.5]], "relaxed_in": "r²SCAN", "starting_structure": "a measured one, of the deuterated compound, from the Crystallography Open Database"}, "ground_state": {"method": "r²SCAN", "program": "dft", "energy_above_hull_meV_per_atom": 0, "magnetic_order": "none"}, "notes_on_the_results": {"notes": ["The remaining notes are on the crystal's structure and ground state.", "Its volume ends 5% smaller than in the measured structure from which it began, which is beyond the usual error."]}, "run_times": {"this_property": ["HSE06 single point (2 atoms, 5×5×5 k-mesh): 4 s on 16 vCPUs (AMD EPYC).", "HSE06 DFPT permittivity and Born charges with their ground state (2 atoms, 5×5×5 k-mesh, 10×10×10 k-mesh for the field's response in a reduced basis, 14×14×14 k-mesh for the sum of the electric susceptibility, 5×5×5 k-mesh for the exact exchange in that response): 29 s on 16 vCPUs (Intel Xeon).", "Together these used 8.8 vCPU-minutes."]}}